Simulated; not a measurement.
{"formula": "Ba2Mg3GaSn4", "space_group": "P-4m2", "property": "orbital make-up of the electronic states", "method": {"name": "r²SCAN, with Löwdin's projections of the states", "program": "our DFT code", "known_error": "In our tests on 61 crystals, our DFT code and VASP agreed within 0.05 eV on a centre and 1 point on a share nine times in ten, but another choice of orbitals often changes a share by 10 to 60% of itself, and typically moves a centre by 0.1 eV, or by 0.3 for an early metal's d and 0.7 for a metal's p."}, "notes": ["Our DFT code projects the states on free atoms' orbitals, made orthogonal by Löwdin's method, and our own script averages over energy, so counts and shares are approximate.", "A shell's centre is the mean energy of the middle 80% of its filled states, over all its element's atoms, and its marks are the means around their 10% and 90% points. Its count includes its share of the bonds, so a formally empty shell has one too.", "Energies are from the Fermi level, and states are counted down to −17 eV. A shell may have gaps between its marks, so its centre is a mean and needn't be a level. Weight in a distant band can pull a mark far out, and the centre too.", "Densities of states are of both spins, and are converged to about 5%, except beside narrow peaks and in dips. Those at the Fermi level are averaged over about 0.1 eV, so beside a steep edge they take in its tail.", "The rest of the states lies in shells that aren't named, such as most elements' outer s, or in no orbital, as between the atoms. Most metals' empty p shells aren't projected on, so their neighbours' counts and shares take in part of that weight.", "The empty d shell of Ba is projected on for the shares, and not for the counts.", "The d shell of Ba is wide enough to take in part of the neighbours' states, so its weight at the Fermi level can be too high.", "These states are calculated without spin–orbit coupling, which would split Ba 5p and Sn 5p."], "values": {"filled_shells": {"Ba 5p": {"electrons_per_atom": 6.0, "centre_eV": -14.21, "lower_mark_eV": -14.3, "upper_mark_eV": -14.1}, "Ga 4s": {"electrons_per_atom": 1.4, "centre_eV": -6.24, "lower_mark_eV": -9.0, "upper_mark_eV": -1.8}, "Ga 4p": {"electrons_per_atom": 2.2, "centre_eV": -3.52, "lower_mark_eV": -7.9, "upper_mark_eV": -1.1}, "Sn 5s": {"electrons_per_atom": 1.6, "centre_eV": -7.32, "lower_mark_eV": -9.0, "upper_mark_eV": -3.5}, "Sn 5p": {"electrons_per_atom": 3.7, "centre_eV": -2.21, "lower_mark_eV": -5.2, "upper_mark_eV": -0.7}}, "states_at_the_fermi_level_per_eV_per_atom": 0.25, "mean_states_per_eV_per_atom_in_ranges_from_the_fermi_level": {"−1.5 to 0 eV": 0.43, "−0.3 to 0 eV": 0.33, "0 to 0.3 eV": 0.16, "0 to 1.5 eV": 0.35}, "shares_at_the_fermi_level_percent": {"Sn 5p": 55, "Ba 5d": 11, "Sn 5s": 9, "Ga 4s": 8, "Ga 4p": 7, "the rest": 11}, "states_at_the_fermi_level_per_eV_per_atom_of_its_element": {"Ba 5d": 0.14, "Ga 4s": 0.2, "Ga 4p": 0.16, "Sn 5s": 0.055, "Sn 5p": 0.34}}, "structure": {"cell": {"a": 4.944, "c": 11.789}, "sites": [["Ba", "2g", 0, 0.5, 0.2473], ["Mg", "1a", 0, 0, 0], ["Mg", "2g", 0, 0.5, 0.6321], ["Ga", "1b", 0.5, 0.5, 0], ["Sn", "1c", 0.5, 0.5, 0.5], ["Sn", "1d", 0, 0, 0.5], ["Sn", "2g", 0, 0.5, 0.8718]], "relaxed_in": "r²SCAN", "starting_structure": "a calculated one from the Alexandria database"}, "ground_state": {"method": "r²SCAN", "program": "our DFT code", "energy_above_hull_meV_per_atom": 41, "magnetic_order": "none"}, "notes_on_the_results": {"notes": ["Within 1.5 eV of the Fermi level the density of states, per eV and atom and averaged over about 0.1 eV, is highest (0.69) at the lower end of that range. Within 1.5 eV of the Fermi level it is lowest (0.16) at +0.10 eV."]}, "run_times": {"this_property": ["Our DFT code, r²SCAN single point with density of states, 2 runs (10 atoms, 147 k-points, 1,014-point k-mesh for the density of states): 34 to 38 s each on 16 vCPUs (AMD EPYC).", "Of these, the runs added for the analysis of the shells (methods run: r²SCAN) used 9.1 vCPU-minutes.", "Of these, the runs added for the analysis of the Fermi level (methods run: r²SCAN) used 10 vCPU-minutes.", "A calculation may also rest on runs that weren't added for it."]}}